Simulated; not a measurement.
{"formula": "Sr2ScAlSe5", "space_group": "Cmc2_1", "property": "surface energy and band edges", "of": {"face": "(0 1 0)", "termination": "half a plane of Se, with Se at 0.90 Å beneath it as cut"}, "method": {"name": "r²SCAN+rVV10 on a slab, with HSE06 for the band edges that are marked so", "program": "dft", "known_error": "In our tests on ten faces, ionisation energies were on average 0.4 eV off in HSE06 and 0.8 in r²SCAN, and up to 1.1 and 1.7 too low (MgO), and seven faces' affinities 0.3 and 0.4 eV off on average, and up to 0.9 and 1.2; the surface energy is untested."}, "notes": ["The band edges are the crystal's own, and leave out the face's states in the gap.", "The cut leaves half of one plane on each side, and a face that ends in a whole plane can have very different values.", "The cut breaks 11.7 Sr–Se (3.11 to 3.52 Å) bonds per nm², for the two new faces together.", "The slab is bare and stoichiometric. A learned potential (PET-OMat) chose its cut and starting positions, from which r²SCAN+rVV10 relaxed it, with its middle held. A reconstruction may have been missed.", "The remaining notes are on the crystal's structure and ground state.", "The gap in r²SCAN+rVV10 is typically 20 to 30% too narrow, by our tests."], "values": {"surface_energy_J_per_m2": 0.58, "ionisation_energy_eV": 6.31, "electron_affinity_eV": 4.46, "ionisation_energy_hse06_eV": 6.58, "electron_affinity_hse06_eV": 4.18, "gap_at_face_eV": 0.96, "filled_surface_states_above_valence_top_eV": 0.89, "tensile_surface_stress_averaged_over_directions_N_per_m": 0.1, "outer_atoms_move_out_from_slab_middle_A": {"Se": -0.02}}, "structure": {"cell": {"a": 4.011, "b": 18.036, "c": 12.73}, "sites": [["Sr", "4a", 0, 0.1182, 0], ["Sr", "4a", 0, 0.1286, 0.362], ["Sc", "4a", 0, 0.2091, 0.6562], ["Al", "4a", 0, 0.4389, 0.2502], ["Se", "4a", 0, 0.0487, 0.6433], ["Se", "4a", 0, 0.2924, 0.0167], ["Se", "4a", 0, 0.311, 0.3075], ["Se", "4a", 0, 0.3525, 0.6781], ["Se", "4a", 0, 0.5011, 0.4104]], "relaxed_in": "r²SCAN+rVV10", "starting_structure": "a calculated one from the Alexandria database", "slab": {"atoms": 54, "thickness_A": 27.1, "surface_cell": {"a": 4.01, "b": 12.73, "gamma": 90.0}}}, "ground_state": {"method": "r²SCAN+rVV10", "program": "dft", "energy_above_hull_meV_per_atom": 7, "magnetic_order": "none"}, "run_times": {"this_property": ["The learned potential PET-OMat, first guess at the structure, which DFT may not use (18 atoms): 9 s on 4 vCPUs (AMD EPYC).", "The learned potential PET-OMat, screening and relaxations of candidate slabs, 4 runs (at most 128 atoms): from 43 s (1 face) to 4.9 min (14 faces) on 16 vCPUs, summing to 8.9 min.", "r²SCAN+rVV10 relaxation in a fixed cell, 6 runs (cell with vacuum): from 49 s (36 atoms, 8 k-points, 6 steps) to 5.1 min (162 atoms, 2 k-points, 6 steps) on 16 vCPUs (Intel Xeon), summing to 18 min.", "r²SCAN+rVV10 single point, 16 runs: from 28 s (18 atoms, 84 k-points) to 6.2 min (162 atoms, 4 k-points, cell with vacuum) on 16 vCPUs (Intel Xeon), summing to 34 min.", "r²SCAN+rVV10 single point, 3 runs (18 atoms): from 38 s (30 k-points) to 45 s (40 k-points) on 4 vCPUs (Intel Xeon), summing to 2.1 min.", "r²SCAN+rVV10 single point with band energies, 3 runs (cell with vacuum): from 3.5 min (54 atoms, 21 k-points, bands at 21 k-points) to 18 min (162 atoms, 4 k-points, bands at 9 k-points) on 16 vCPUs (Intel Xeon), summing to 40 min.", "r²SCAN+rVV10 single point with band energies, 2 runs (18 atoms, 20 k-points, bands at 1 k-point): 24 to 46 s each on 4 vCPUs (Intel Xeon).", "HSE06 single point, 4 runs: from 23 s (18 atoms, 20 k-points) to 4.3 min (108 atoms, 1 k-point, cell with vacuum) on 16 vCPUs, summing to 11 min.", "Together these used 30 vCPU-hours.", "These runs were for 5 cuts of its faces together."]}}